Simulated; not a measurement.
{"subject": "A step of wet etching: the Si–O bond of Si(OSiH₃)F₂–OSiH₃, attacked in water by water, helped by NH₃, with 3 further water molecules", "context": "The cluster is a free molecule that stands for one site of SiO₂, with no lattice to hold it. The etchant is met in ammonia and the SC-1 clean. Clusters and etchants are crossed systematically, so this needn't be a workable etch, and one step's rate isn't a film's etch rate.", "cluster_smiles": "F[Si:1](F)(O[SiH3])[O:2][SiH3]", "etchant_smiles": "[OH2:3].N", "numbered_atoms": "1 is the centre, 2 leaves it, and 3 or an atom like it attacks. Protons on N, O, S and halogens are free to move, so the names are of the starting forms.", "total_charge": 0, "method": {"search": "A learned potential (OrbMol-v2), with a correction for the solvent that we fitted to DFT, searched at random for the complexes, intermediates and saddles, with protons passing directly or by way of the other molecules. It kept only paths on which the named etchant breaks the named bond, though a water may bind the centre too, and which leave the cluster's other bonds whole. So an attack by another of the molecules, on another bond or on a capping group may be faster. Most of that search ran on a quicker network that we taught to copy the potential, which then refined the lowest. All structures are closed shells, so no path by way of radicals, or of the solid's own electrons and holes, was searched.", "structures_and_vibrations": "B3LYP-D4 in PySCF, in a C-PCM continuum of water with SMD's radii (but at least 2 Å for metals), then converged the lowest candidates, followed each saddle downhill to both its ends by relaxations in short steps, and gave the vibrations, by differences of its forces. Its basis is def2-SVP on H to F, and def2-TZVP on heavier atoms without the main groups' f functions, with diffuse functions on N, chalcogens and halogens. Every structure, vibration and energy here is from DFT or beyond. ", "energies": "Final energies are single points by PySCF, in the def2-TZVPD basis with density fitting, in SMD's continuum of water at 25 °C, with SMD18's radii for Br and I and at least 2 Å for each metal. Elements past Kr have def2's scalar-relativistic core potentials, and there is no other relativity, no spin–orbit coupling and no counterpoise correction. The second continuum is C-PCM, with 1.2 times the van der Waals radii (1.32 Å for H, and at least 2.4 Å for metals) and no surface tensions. The values in a vacuum are on the same structures. There most ions with two or more negative charges don't bind their last electrons, which only the basis holds in. CCSD(T) is a composite estimate of its basis limit in a vacuum, with ωB97M-V's solvation energy added: Hartree–Fock in quadruple zeta, MP2's correlation extrapolated from triple and quadruple zeta (both by PySCF), and Psi4's DLPNO-CCSD(T) less its local MP2 in triple zeta, with its normal cut-offs, but for a tight one on pairs and looser ones on triples. The bases are jun-cc-pV(n+d)Z for H, B to F and Al to Cl, cc-pwCVnZ for the d block, and aug-cc-pwCVnZ less its highest diffuse shell for the heavier p block, with core potentials from Cu on. The d block's outer cores and the heavier p block's d shells are correlated, and other cores are frozen. On 14 small reactions of ours, the local approximation was 0.014 eV (0.6% of their mean size) from canonical CCSD(T) on average, and at most 0.04 eV (3%), and bound every complex a little too weakly.", "charges_and_bond_orders": "Charges, Wiberg's bond orders (both in intrinsic atomic orbitals) and frontier levels are ωB97M-V's in SMD. Atoms are numbered by their lines in that point's own structure, and angles are in degrees.", "free_energies": "A free energy adds to each method's energy the zero-point and thermal terms of a rigid rotor and harmonic oscillator, with Grimme's free-rotor entropy for soft modes, at 1 mol/L. Each state is the lowest arrangement that was found for it, with no symmetry number or entropy of conformers, so values are for one bond. Changes of conformer and of hydrogen bonds, the moves of protons away from an intermediate's centre or within the reactants' and products' complexes, and a metal's uptake of water are all taken to be fast.", "barriers_and_rates": "The barrier is the largest rise in free energy along the path, from the separate reactants, their complex, or any intermediate that is reached before that rise's top. B3LYP-D4, with estimated thermal terms, judges which minima off the path are so reached. But where such a minimum seemed deep enough to raise the barrier, and its way in lay within about 30 kJ/mol of that top, ωB97M-V at 25 °C settles it for all methods. Every method's barrier is along the path that is lowest by ωB97M-V, which needn't be its own lowest. Rates are Eyring's, with no tunnelling or recrossing. The continuum is that of pure water at 25 °C at every temperature, which is a rough stand-in for a hot or concentrated bath, and its own entropy is counted in the energy. Bringing molecules together costs a gas's entropy here, so a barrier from the separate reactants probably grows too fast with temperature, by roughly 15 kJ/mol in 100 K, and these rates give no reliable activation energy."}, "known_errors": "These calculations missed their check against measurements, in every method. On 31 measured rates of molecules in water, ωB97M-V's barriers are 13 kJ/mol (17%) off on average, which is over a hundredfold in rate. It orders 49 of 53 clearly different pairs of molecules' rates rightly, but its differences are about as far off as the measured ones are large. Against 19 etch rates of Si, Ge and their compounds, each taken as one site's barrier, it's 27 kJ/mol (30%) off, and orders only 16 of 21 clear pairs rightly, so it doesn't predict selectivities. Its 22 activation energies are 30 kJ/mol (51%) too low on average. No molecule tested an oxidation, fluoride's attack on Si, or any bond of Si or Ge but Si–O, and nothing tested HfO₂, ZrO₂, a low-k film or any III–V compound but AlN. For Si–O bonds, ωB97M-V's barriers are 13 kJ/mol (19%) too high on average for four methylsiloxanes with H₃O⁺ and OH⁻, but 30 (30%) too low against six etch rates of silica. Water's own path also runs in such a bath, so a barrier above water's doesn't mean that this etchant slows the step. In our own tests, three new searches in place of the one, with an earlier and less thorough way of following them up, moved 102 barriers by 4 kJ/mol (6%) on average, 13 of them by over 10, and by at most 26. Converging and vibrating the structures again in a triple-zeta basis on every atom moved 21 smaller cases' barriers by 1.2 kJ/mol (1.4%) on average, and by at most 4. The forces leave out the grid's response. Adding it, on a finer grid, moved 34 structures' free energies by 0.3 kJ/mol on average (0.4% of a typical barrier), and by at most 3.", "separate_reactants": {"about": "The zero of every level is the cluster alone at 1 mol/L, and the etchant together with its waters at 1 mol/L, each in the continuum.", "cluster": {"centre": "Si2", "centre's_charge": 2.09, "centre's_neighbours": [{"atoms": "Si2–O6", "group": "O(Si), which leaves", "length_ang": 1.59, "bond_order": 0.78, "charge": -1.02, "hydrogen_bonds_accepted": 0}, {"atoms": "Si2–F1", "group": "F", "length_ang": 1.597, "bond_order": 0.64, "charge": -0.58, "hydrogen_bonds_accepted": 0, "angle_from_the_leaving_atom": 109}, {"atoms": "Si2–F3", "group": "F", "length_ang": 1.596, "bond_order": 0.64, "charge": -0.58, "hydrogen_bonds_accepted": 0, "angle_from_the_leaving_atom": 109}, {"atoms": "Si2–O4", "group": "O(Si)", "length_ang": 1.589, "bond_order": 0.78, "charge": -1.02, "hydrogen_bonds_accepted": 0, "angle_from_the_leaving_atom": 115}], "highest_filled_eV": -11.351, "lowest_empty_eV": 0.655, "imaginary_modes_counted_as_real_per_cm": ["36i"]}, "etchant_with_its_waters": {"molecules": "NH₃ + 4 H₂O", "highest_filled_eV": -10.638, "imaginary_modes_counted_as_real_per_cm": ["34i"]}}, "mechanism": "associative: the centre takes a new group, and the bond breaks afterwards", "lowest_path_found": [{"point": "the reactants' complex", "molecules": "Si₃H₆O₂F₂ + NH₃ + 4 H₂O", "free_energy_at_25_C_kJ_per_mol": {"ωB97M-V": 29.1, "PBE0-D3(BJ)": 33.3, "r²SCAN-D4": 26.8, "LC-ωPBE-D3(BJ)": 32.3, "ωB97M-V in C-PCM": 32.9}, "energy_without_thermal_terms_by_ωB97M-V_kJ_per_mol": -34.6, "centre": "Si2", "centre's_charge": 2.06, "centre's_neighbours": [{"atoms": "Si2–O6", "group": "O(Si), which leaves", "length_ang": 1.593, "bond_order": 0.78, "charge": -1.01, "hydrogen_bonds_accepted": 0}, {"atoms": "Si2–F1", "group": "F", "length_ang": 1.603, "bond_order": 0.63, "charge": -0.58, "hydrogen_bonds_accepted": 0, "angle_from_the_leaving_atom": 107}, {"atoms": "Si2–F3", "group": "F", "length_ang": 1.595, "bond_order": 0.64, "charge": -0.57, "hydrogen_bonds_accepted": 0, "angle_from_the_leaving_atom": 111}, {"atoms": "Si2–O4", "group": "O(Si)", "length_ang": 1.594, "bond_order": 0.77, "charge": -1.01, "hydrogen_bonds_accepted": 0, "angle_from_the_leaving_atom": 117}], "imaginary_modes_counted_as_real_per_cm": ["30i"]}, {"point": "saddle 1", "what": "Between the two ends of its descents, Si2–O12 forms and H28 moves from O12 to N9.", "unstable_mode_per_cm": "171i", "that_mode_mostly_changes": ["Si2–O12"], "free_energy_at_25_C_kJ_per_mol": {"ωB97M-V": 39.5, "PBE0-D3(BJ)": 41.7, "r²SCAN-D4": 35.9, "LC-ωPBE-D3(BJ)": 41.2, "ωB97M-V in C-PCM": 44.1}, "energy_without_thermal_terms_by_ωB97M-V_kJ_per_mol": -29.7, "centre": "Si2", "centre's_charge": 2.02, "centre's_neighbours": [{"atoms": "Si2–O6", "group": "O(Si), which leaves", "length_ang": 1.608, "bond_order": 0.74, "charge": -1.01, "hydrogen_bonds_accepted": 0}, {"atoms": "Si2–F1", "group": "F", "length_ang": 1.638, "bond_order": 0.58, "charge": -0.61, "hydrogen_bonds_accepted": 0, "angle_from_the_leaving_atom": 100}, {"atoms": "Si2–F3", "group": "F", "length_ang": 1.609, "bond_order": 0.63, "charge": -0.58, "hydrogen_bonds_accepted": 0, "angle_from_the_leaving_atom": 116}, {"atoms": "Si2–O4", "group": "O(Si)", "length_ang": 1.612, "bond_order": 0.74, "charge": -1.01, "hydrogen_bonds_accepted": 0, "angle_from_the_leaving_atom": 121}, {"atoms": "Si2–O12", "group": "OH₂", "length_ang": 2.315, "bond_order": 0.2, "charge": -0.73, "hydrogen_bonds_accepted": 1, "angle_from_the_leaving_atom": 83}], "other_changing_bonds": [{"atoms": "O12–H28", "length_ang": 1.021, "bond_order": 0.67}]}, {"point": "intermediate 1", "what": "an adduct", "molecules": "Si₃H₇O₃F₂⁻ + NH₄⁺ + 3 H₂O", "free_energy_at_25_C_kJ_per_mol": {"ωB97M-V": -16.0, "PBE0-D3(BJ)": -11.8, "r²SCAN-D4": -19.9, "LC-ωPBE-D3(BJ)": -15.1, "ωB97M-V in C-PCM": -8.5}, "energy_without_thermal_terms_by_ωB97M-V_kJ_per_mol": -101.0, "centre": "Si2", "centre's_charge": 1.94, "centre's_neighbours": [{"atoms": "Si2–O6", "group": "O(Si), which leaves", "length_ang": 1.676, "bond_order": 0.65, "charge": -1.01, "hydrogen_bonds_accepted": 1}, {"atoms": "Si2–F1", "group": "F", "length_ang": 1.708, "bond_order": 0.48, "charge": -0.63, "hydrogen_bonds_accepted": 1, "angle_from_the_leaving_atom": 90}, {"atoms": "Si2–F3", "group": "F", "length_ang": 1.747, "bond_order": 0.46, "charge": -0.64, "hydrogen_bonds_accepted": 0, "angle_from_the_leaving_atom": 90}, {"atoms": "Si2–O4", "group": "O(Si)", "length_ang": 1.66, "bond_order": 0.69, "charge": -1.02, "hydrogen_bonds_accepted": 0, "angle_from_the_leaving_atom": 119}, {"atoms": "Si2–O12", "group": "OH", "length_ang": 1.681, "bond_order": 0.69, "charge": -0.88, "hydrogen_bonds_accepted": 1, "angle_from_the_leaving_atom": 120}]}, {"point": "saddle 2", "what": "Between the two ends of its descents, Si2–O6 breaks.", "unstable_mode_per_cm": "84i", "that_mode_mostly_changes": ["Si2–O6"], "free_energy_at_25_C_kJ_per_mol": {"ωB97M-V": 42.9, "PBE0-D3(BJ)": 42.7, "r²SCAN-D4": 32.0, "LC-ωPBE-D3(BJ)": 43.2, "ωB97M-V in C-PCM": 50.1}, "energy_without_thermal_terms_by_ωB97M-V_kJ_per_mol": -39.3, "centre": "Si2", "centre's_charge": 2.0, "centre's_neighbours": [{"atoms": "Si2–O6", "group": "O(Si), which leaves", "length_ang": 2.405, "bond_order": 0.18, "charge": -1.03, "hydrogen_bonds_accepted": 2}, {"atoms": "Si2–F1", "group": "F", "length_ang": 1.614, "bond_order": 0.61, "charge": -0.57, "hydrogen_bonds_accepted": 0, "angle_from_the_leaving_atom": 78}, {"atoms": "Si2–F3", "group": "F", "length_ang": 1.64, "bond_order": 0.58, "charge": -0.61, "hydrogen_bonds_accepted": 0, "angle_from_the_leaving_atom": 173}, {"atoms": "Si2–O4", "group": "O(Si)", "length_ang": 1.619, "bond_order": 0.74, "charge": -1.01, "hydrogen_bonds_accepted": 0, "angle_from_the_leaving_atom": 82}, {"atoms": "Si2–O10", "group": "OH", "length_ang": 1.609, "bond_order": 0.81, "charge": -0.93, "hydrogen_bonds_accepted": 0, "angle_from_the_leaving_atom": 85}]}, {"point": "the products' complex", "molecules": "Si₂H₅O₃F₂⁻ + SiH₄O + NH₄⁺ + 2 H₂O", "free_energy_at_25_C_kJ_per_mol": {"ωB97M-V": -10.1, "PBE0-D3(BJ)": -5.7, "r²SCAN-D4": -14.1, "LC-ωPBE-D3(BJ)": -9.9, "ωB97M-V in C-PCM": -4.1}, "energy_without_thermal_terms_by_ωB97M-V_kJ_per_mol": -92.5, "centre": "Si2", "centre's_charge": 1.94, "centre's_neighbours": [{"atoms": "Si2–O6", "group": "OH(Si), which leaves", "length_ang": 3.738, "bond_order": 0, "charge": -0.9, "hydrogen_bonds_accepted": 1}, {"atoms": "Si2–F1", "group": "F", "length_ang": 1.725, "bond_order": 0.49, "charge": -0.65, "hydrogen_bonds_accepted": 0}, {"atoms": "Si2–F3", "group": "F", "length_ang": 1.73, "bond_order": 0.45, "charge": -0.61, "hydrogen_bonds_accepted": 1}, {"atoms": "Si2–O4", "group": "O(Si)", "length_ang": 1.66, "bond_order": 0.68, "charge": -1.02, "hydrogen_bonds_accepted": 0}, {"atoms": "Si2–O8", "group": "OH", "length_ang": 1.678, "bond_order": 0.68, "charge": -0.88, "hydrogen_bonds_accepted": 1}, {"atoms": "Si2–O12", "group": "OH", "length_ang": 1.678, "bond_order": 0.69, "charge": -0.88, "hydrogen_bonds_accepted": 1}]}], "barrier": {"at_25_C_kJ_per_mol": {"ωB97M-V": 58.9, "PBE0-D3(BJ)": 54.5, "r²SCAN-D4": 51.9, "LC-ωPBE-D3(BJ)": 58.4, "ωB97M-V in C-PCM": 58.6}, "range_over_the_methods_kJ_per_mol": 7.0, "that_range_as_percent_of_ωB97M-V's_barrier": 12, "by_ωB97M-V_it_runs": "from intermediate 1 to saddle 2", "its_parts_by_ωB97M-V_kJ_per_mol": {"energy_in_a_vacuum": 70.5, "the_continuum": -8.7, "zero_point_energy": -4.8, "thermal_enthalpy": -1.9, "minus_T_times_entropy": 3.9}, "the_same_rise_by_the_structures'_B3LYP-D4_kJ_per_mol": 53.6}, "rates": [{"celsius": 25, "barrier_by_ωB97M-V_kJ_per_mol": 58.9, "log10_of_the_rate_per_second_with_1_mol_per_L_of_etchant": {"ωB97M-V": 2.5, "PBE0-D3(BJ)": 3.2, "r²SCAN-D4": 3.7, "LC-ωPBE-D3(BJ)": 2.6, "ωB97M-V in C-PCM": 2.5}, "log10_of_the_dilute_rate_constant_from_the_separate_reactants_by_ωB97M-V_L_per_mol_s": 5.3}, {"celsius": 80, "barrier_by_ωB97M-V_kJ_per_mol": 59.5, "log10_of_the_rate_per_second_with_1_mol_per_L_of_etchant": {"ωB97M-V": 4.1, "PBE0-D3(BJ)": 4.7, "r²SCAN-D4": 5.1, "LC-ωPBE-D3(BJ)": 4.1, "ωB97M-V in C-PCM": 3.6}}], "another_path": {"mechanism": "associative: the centre takes a new group, and the bond breaks afterwards", "points": ["the reactants' complex", "saddle 1", "intermediate 1", {"point": "saddle 3", "what": "Between the two ends of its descents, H19 moves from O10 to O6 and H25 moves from N9 to O10.", "unstable_mode_per_cm": "625i", "that_mode_mostly_changes": ["O10–H19", "O6–H19", "N9–H25", "O10–H25"], "free_energy_at_25_C_kJ_per_mol": {"ωB97M-V": 36.2, "PBE0-D3(BJ)": 31.6, "r²SCAN-D4": 21.0, "LC-ωPBE-D3(BJ)": 30.5, "ωB97M-V in C-PCM": 42.5}, "energy_without_thermal_terms_by_ωB97M-V_kJ_per_mol": -24.2, "note": "By ωB97M-V, with the thermal terms, it lies under a neighbouring minimum, and so is no barrier from that side.", "centre": "Si2", "centre's_charge": 1.96, "centre's_neighbours": [{"atoms": "Si2–O6", "group": "OH(Si), which leaves", "length_ang": 1.871, "bond_order": 0.42, "charge": -0.89, "hydrogen_bonds_accepted": 0}, {"atoms": "Si2–F1", "group": "F", "length_ang": 1.638, "bond_order": 0.59, "charge": -0.6, "hydrogen_bonds_accepted": 0, "angle_from_the_leaving_atom": 86}, {"atoms": "Si2–F3", "group": "F", "length_ang": 1.691, "bond_order": 0.52, "charge": -0.63, "hydrogen_bonds_accepted": 0, "angle_from_the_leaving_atom": 176}, {"atoms": "Si2–O4", "group": "O(Si)", "length_ang": 1.656, "bond_order": 0.66, "charge": -1.02, "hydrogen_bonds_accepted": 0, "angle_from_the_leaving_atom": 86}, {"atoms": "Si2–O11", "group": "OH", "length_ang": 1.641, "bond_order": 0.77, "charge": -0.93, "hydrogen_bonds_accepted": 0, "angle_from_the_leaving_atom": 92}], "other_changing_bonds": [{"atoms": "O6–H19", "length_ang": 1.147, "bond_order": 0.47}, {"atoms": "N9–H25", "length_ang": 1.436, "bond_order": 0.32}, {"atoms": "O10–H19", "length_ang": 1.275, "bond_order": 0.36}, {"atoms": "O10–H25", "length_ang": 1.108, "bond_order": 0.54}], "other_imaginary_modes_counted_as_real_per_cm": ["11i"]}, {"point": "intermediate 2", "what": "an adduct", "molecules": "Si₃H₈O₃F₂ + NH₃ + 3 H₂O", "free_energy_at_25_C_kJ_per_mol": {"ωB97M-V": 43.9, "PBE0-D3(BJ)": 43.5, "r²SCAN-D4": 36.1, "LC-ωPBE-D3(BJ)": 42.0, "ωB97M-V in C-PCM": 46.8}, "energy_without_thermal_terms_by_ωB97M-V_kJ_per_mol": -28.8, "centre": "Si2", "centre's_charge": 1.97, "centre's_neighbours": [{"atoms": "Si2–O6", "group": "OH(Si), which leaves", "length_ang": 1.931, "bond_order": 0.37, "charge": -0.85, "hydrogen_bonds_accepted": 0}, {"atoms": "Si2–F1", "group": "F", "length_ang": 1.632, "bond_order": 0.6, "charge": -0.59, "hydrogen_bonds_accepted": 0, "angle_from_the_leaving_atom": 85}, {"atoms": "Si2–F3", "group": "F", "length_ang": 1.68, "bond_order": 0.53, "charge": -0.63, "hydrogen_bonds_accepted": 0, "angle_from_the_leaving_atom": 175}, {"atoms": "Si2–O4", "group": "O(Si)", "length_ang": 1.648, "bond_order": 0.68, "charge": -1.01, "hydrogen_bonds_accepted": 0, "angle_from_the_leaving_atom": 84}, {"atoms": "Si2–O11", "group": "OH", "length_ang": 1.632, "bond_order": 0.77, "charge": -0.92, "hydrogen_bonds_accepted": 1, "angle_from_the_leaving_atom": 91}]}, {"point": "saddle 4", "what": "Between the two ends of its descents, Si2–O6 breaks and H27 moves from O11 to N9.", "unstable_mode_per_cm": "780i", "that_mode_mostly_changes": ["N9–H27", "O11–H27"], "free_energy_at_25_C_kJ_per_mol": {"ωB97M-V": 48.0, "PBE0-D3(BJ)": 44.4, "r²SCAN-D4": 34.7, "LC-ωPBE-D3(BJ)": 44.8, "ωB97M-V in C-PCM": 51.4}, "energy_without_thermal_terms_by_ωB97M-V_kJ_per_mol": -16.9, "centre": "Si2", "centre's_charge": 1.95, "centre's_neighbours": [{"atoms": "Si2–O6", "group": "OH(Si), which leaves", "length_ang": 2.066, "bond_order": 0.29, "charge": -0.85, "hydrogen_bonds_accepted": 0}, {"atoms": "Si2–F1", "group": "F", "length_ang": 1.63, "bond_order": 0.6, "charge": -0.6, "hydrogen_bonds_accepted": 0, "angle_from_the_leaving_atom": 83}, {"atoms": "Si2–F3", "group": "F", "length_ang": 1.678, "bond_order": 0.54, "charge": -0.62, "hydrogen_bonds_accepted": 0, "angle_from_the_leaving_atom": 172}, {"atoms": "Si2–O4", "group": "O(Si)", "length_ang": 1.648, "bond_order": 0.67, "charge": -1.01, "hydrogen_bonds_accepted": 0, "angle_from_the_leaving_atom": 81}, {"atoms": "Si2–O11", "group": "OH", "length_ang": 1.601, "bond_order": 0.87, "charge": -0.99, "hydrogen_bonds_accepted": 1, "angle_from_the_leaving_atom": 89}], "other_changing_bonds": [{"atoms": "N9–H27", "length_ang": 1.276, "bond_order": 0.45}, {"atoms": "O11–H27", "length_ang": 1.218, "bond_order": 0.41}]}, "the products' complex"], "barrier_at_25_C_kJ_per_mol": {"ωB97M-V": 64.0, "PBE0-D3(BJ)": 56.2, "r²SCAN-D4": 56.0, "LC-ωPBE-D3(BJ)": 60.0, "ωB97M-V in C-PCM": 59.8}}, "net_reaction": {"about": "That bond's reaction with the neutral reagent, between separate molecules in the continuum with no explicit water, each at 1 mol/L but for water, which is pure. Against eight measured equilibria, ωB97M-V's net reactions are 28 kJ/mol (109%) too favourable for the four in which HF replaces a borate's OH, and 6 (47%) off on average for the rest.", "smiles": "F[Si](F)(O[SiH3])O[SiH3] + O >> O[SiH3] + O[Si](F)(F)O[SiH3]", "free_energy_at_25_C_kJ_per_mol": {"ωB97M-V": 6.5, "PBE0-D3(BJ)": 7.6, "r²SCAN-D4": 5.5, "LC-ωPBE-D3(BJ)": 9.4, "CCSD(T)": 9.1, "ωB97M-V in C-PCM": 7.0}, "energy_without_thermal_terms_by_ωB97M-V_kJ_per_mol": 17.1}, "other_saddles_or_held_points": {"about": "These are the structures' own B3LYP-D4 energies, with no thermal terms, above the reactants' complex. None is on the paths above.", "list": [{"between": ["intermediate 1", "an adduct"], "is_a_saddle": true, "energy_kJ_per_mol": -19.1, "changing_bonds_ang": ["Si–O 2.71"]}, {"between": ["intermediate 1", "an adduct"], "is_a_saddle": true, "energy_kJ_per_mol": 1.9, "changing_bonds_ang": ["N–H 1.25", "O–H 1.26", "O–H 1.39", "O–H 1.08"]}, {"between": ["the reactants' complex", "an adduct"], "is_a_saddle": true, "energy_kJ_per_mol": 5.0, "changing_bonds_ang": ["Si–O 2.32"]}, {"between": ["an adduct", "an adduct"], "is_a_saddle": true, "energy_kJ_per_mol": 25.5, "changing_bonds_ang": ["O–H 1.48", "O–H 1.48", "O–H 1.16", "O–H 1.05", "O–H 1.26", "O–H 1.05"]}, {"between": ["the products' complex", "an adduct"], "is_a_saddle": true, "energy_kJ_per_mol": 29.5, "changing_bonds_ang": ["Si–O 1.85", "O–H 1.46", "O–H 1.47", "O–H 1.17", "O–H 1.05", "O–H 1.26", "O–H 1.05"]}]}, "starts_in_the_search": 9815, "series": ["Si–OSiH₃, with F or OSiH₃ on the centre, in which what changes is the number of OSiH₃ groups on the centre", "Si(OSiH₃)–OSiH₃, with OH or F on the centre, in which what changes is the number of F groups on the centre", "Si(OSiH₃)F₂–OSiH₃ with each etchant"], "structures_ang": {"the separate cluster": ["F 0.261 2.665 0.626", "Si -0.542 1.388 0.104", "F -1.991 1.951 -0.260", "O 0.155 0.840 -1.214", "Si 0.895 -0.224 -2.245", "O -0.681 0.331 1.283", "Si -0.407 -1.057 2.145", "H 0.279 -0.064 -3.579", "H 0.693 -1.600 -1.737", "H 2.336 0.105 -2.293", "H 0.588 -1.880 1.422", "H 0.105 -0.674 3.479", "H -1.691 -1.781 2.269"], "the reactants' complex": ["F 1.462 3.054 -0.470", "Si 0.551 1.845 0.058", "F 0.265 1.015 -1.274", "O 1.441 1.016 1.089", "Si 1.596 0.116 2.472", "O -0.786 2.494 0.631", "Si -2.121 2.495 1.611", "O -2.989 -0.263 -1.271", "N 2.899 -0.995 -1.235", "O 0.535 -2.189 -0.674", "O -1.161 -1.679 -2.752", "O -1.171 -0.586 0.859", "H 1.529 -1.321 2.135", "H 0.531 0.482 3.430", "H 2.924 0.438 3.040", "H -3.224 1.771 0.945", "H -2.497 3.912 1.813", "H -1.791 1.867 2.908", "H -2.982 0.652 -1.589", "H -1.868 -0.431 0.186", "H 3.663 -1.627 -1.481", "H 2.765 -0.372 -2.035", "H 3.234 -0.411 -0.466", "H 0.708 -3.108 -0.419", "H 1.444 -1.774 -0.863", "H -0.530 -1.947 -2.036", "H -1.493 -2.509 -3.126", "H -0.550 -1.193 0.400", "H -2.385 -0.752 -1.884"], "saddle 1": ["F 2.092 3.230 -0.462", "Si 1.334 1.779 -0.404", "F 1.658 1.366 -1.924", "O 2.216 1.075 0.747", "Si 2.313 0.025 2.017", "O -0.171 2.268 -0.113", "Si -1.605 2.272 0.694", "O -3.406 -1.276 -0.306", "N 2.178 -2.062 -1.383", "O -1.228 -1.629 1.331", "O -1.735 -0.324 -2.269", "O 0.340 -0.310 -0.499", "H 2.513 -1.356 1.525", "H 1.075 0.100 2.825", "H 3.476 0.438 2.834", "H -2.682 1.856 -0.231", "H -1.861 3.653 1.166", "H -1.542 1.352 1.851", "H -2.692 -1.405 0.368", "H -0.373 -0.290 -1.187", "H 2.058 -2.301 -2.370", "H 3.121 -1.677 -1.286", "H 2.166 -2.942 -0.863", "H -0.600 -1.143 0.740", "H -1.276 -1.091 2.135", "H -2.001 0.571 -2.528", "H -2.422 -0.620 -1.621", "H 1.023 -0.988 -0.842", "H -3.966 -0.572 0.054"], "intermediate 1": ["F 1.161 -0.613 1.184", "Si 0.993 0.864 0.343", "F 0.773 2.379 -0.499", "O 2.588 1.227 0.625", "Si 3.581 2.474 0.214", "O 0.592 0.029 -1.053", "Si 0.216 0.562 -2.576", "O -2.378 -0.343 1.785", "N -0.636 -2.518 -0.581", "O -0.585 -2.436 2.331", "O -3.125 -1.181 -0.723", "O -0.215 1.302 1.427", "H 3.686 2.624 -1.258", "H 3.122 3.755 0.806", "H 4.922 2.152 0.759", "H -0.042 -0.662 -3.373", "H -1.008 1.396 -2.578", "H 1.341 1.308 -3.185", "H -3.000 0.075 2.398", "H -0.595 -2.763 0.427", "H -3.100 -0.432 -1.338", "H -0.413 -3.330 -1.163", "H 0.029 -1.742 -0.757", "H 0.172 -1.843 2.157", "H -1.346 -1.816 2.292", "H -2.947 -0.790 0.167", "H -1.595 -2.157 -0.786", "H -1.622 0.291 1.693", "H -0.568 2.189 1.260"], "saddle 2": ["F -0.194 -2.741 1.340", "Si 0.812 -1.552 1.763", "F 1.288 -2.253 3.166", "O 2.237 -1.499 0.997", "Si 3.065 -0.687 -0.183", "O 0.007 -0.797 -0.374", "Si -0.201 -1.899 -1.552", "O -2.561 2.215 -1.384", "N -2.419 0.073 0.501", "O 0.132 -0.215 2.346", "O 0.143 2.252 1.391", "O 0.115 1.667 -1.241", "H 4.502 -0.923 0.092", "H 2.744 -1.212 -1.528", "H 2.784 0.764 -0.116", "H 0.719 -3.065 -1.442", "H 0.027 -1.296 -2.899", "H -1.593 -2.444 -1.560", "H -1.578 2.136 -1.448", "H -2.720 3.099 -1.019", "H -3.139 -0.650 0.408", "H -1.469 -0.307 0.202", "H -2.648 0.884 -0.113", "H 0.146 0.678 1.897", "H -2.376 0.378 1.478", "H 0.220 2.191 0.406", "H 0.954 2.694 1.685", "H 0.856 1.813 -1.847", "H 0.149 0.695 -0.964"], "the products' complex": ["F 1.779 0.686 -2.411", "Si 1.241 0.549 -0.778", "F 0.710 0.340 0.855", "O 1.016 2.188 -0.645", "Si 1.037 3.453 -1.696", "O -1.856 0.820 1.297", "Si -2.822 1.109 -0.022", "O -0.061 -0.402 -1.242", "N -0.363 -2.560 0.570", "O 2.395 -2.376 1.295", "O -2.117 -1.614 2.623", "O 2.698 -0.143 -0.316", "H 0.113 3.226 -2.835", "H 2.404 3.699 -2.221", "H 0.590 4.651 -0.946", "H -3.133 -0.141 -0.757", "H -2.189 2.081 -0.945", "H -4.079 1.675 0.522", "H -0.132 -0.548 -2.197", "H -2.100 -0.694 2.274", "H -0.893 0.671 1.138", "H -0.986 -2.292 1.363", "H 0.626 -2.624 0.897", "H -0.402 -1.825 -0.166", "H 2.592 -1.594 0.725", "H 2.976 -3.079 0.968", "H -1.717 -1.557 3.504", "H -0.662 -3.460 0.184", "H 3.335 -0.239 -1.039"], "saddle 3": ["F 0.785 -0.534 -2.275", "Si -0.613 -0.694 -1.435", "F -1.104 -1.934 -2.476", "O -1.903 0.268 -1.825", "Si -3.268 0.160 -2.741", "O -0.019 0.747 -0.401", "Si -0.942 2.077 0.031", "O 1.481 0.932 3.086", "N 2.794 -1.941 0.454", "O 2.233 0.540 0.464", "O -0.625 -1.693 -0.133", "O -0.519 -0.860 2.454", "H -2.930 0.010 -4.177", "H -4.109 -0.984 -2.310", "H -4.018 1.422 -2.543", "H -2.199 1.660 0.687", "H -0.104 2.819 1.003", "H -1.218 2.950 -1.130", "H 1.056 0.670 -0.009", "H 1.863 0.933 2.179", "H 3.758 -2.155 0.720", "H 2.181 -2.424 1.116", "H 1.135 1.828 3.212", "H 2.873 1.033 -0.073", "H 2.514 -0.532 0.443", "H 2.633 -2.361 -0.465", "H -0.516 -1.302 0.768", "H -1.373 -0.452 2.661", "H 0.155 -0.186 2.717"], "intermediate 2": ["F 1.134 1.034 -1.673", "Si -0.319 0.378 -1.325", "F -0.494 -0.176 -2.901", "O -1.655 1.341 -1.379", "Si -2.866 1.703 -2.442", "O -0.071 1.161 0.422", "Si -1.188 2.141 1.220", "O 1.724 -2.818 -1.189", "N -0.399 -1.613 1.930", "O 2.115 0.652 1.568", "O -0.343 -1.117 -0.672", "O 3.143 -1.724 0.876", "H -2.316 2.344 -3.659", "H -3.614 0.480 -2.819", "H -3.772 2.646 -1.749", "H -2.477 1.435 1.358", "H -0.590 2.361 2.558", "H -1.348 3.435 0.528", "H 0.837 0.953 0.891", "H 0.931 -2.231 -1.114", "H -1.252 -1.290 2.392", "H -0.332 -2.618 2.106", "H 2.110 -2.614 -2.054", "H 2.790 1.308 1.335", "H 2.491 -0.233 1.298", "H 0.385 -1.174 2.417", "H -0.366 -1.256 0.350", "H 3.082 -2.356 1.608", "H 2.661 -2.152 0.123"], "saddle 4": ["F 1.138 0.891 -1.590", "Si -0.330 0.239 -1.314", "F -0.474 -0.293 -2.899", "O -1.610 1.273 -1.385", "Si -2.772 1.709 -2.471", "O -0.098 1.149 0.526", "Si -1.183 2.235 1.196", "O 1.602 -2.905 -0.987", "N -0.529 -1.617 1.871", "O 1.978 0.389 1.848", "O -0.400 -1.184 -0.581", "O 3.388 -1.321 0.319", "H -2.161 2.329 -3.671", "H -3.578 0.533 -2.878", "H -3.643 2.697 -1.793", "H -2.521 1.620 1.322", "H -0.652 2.539 2.548", "H -1.248 3.482 0.406", "H 0.737 0.886 1.048", "H 0.817 -2.293 -0.921", "H -1.387 -1.252 2.293", "H -0.493 -2.623 2.055", "H 1.782 -2.991 -1.935", "H 2.574 1.120 2.071", "H 2.519 -0.241 1.296", "H 0.265 -1.178 2.346", "H -0.475 -1.362 0.622", "H 3.974 -1.897 0.833", "H 2.782 -1.937 -0.171"]}, "run_times": ["search by a learned potential (OrbMol-v2) plus a model of solvation (29 atoms): 1,363 s on 32 vCPUs (AMD EPYC).", "convergence of saddles, with the descents to their ends, by B3LYP-D4 in C-PCM water, in PySCF, 10 runs (29 atoms): 162 to 1,006 s each on 8 vCPUs (AMD EPYC, Intel Xeon).", "relaxation of the lowest candidates by B3LYP-D4 in C-PCM water, in PySCF, 4 runs (29 atoms): 456 to 561 s each on 8 vCPUs (AMD EPYC).", "vibrations by B3LYP-D4 in C-PCM water, in PySCF, 8 runs (29 atoms): 530 to 891 s each on 32 vCPUs (AMD EPYC).", "search by a learned potential (OrbMol-v2) plus a model of solvation, 2 runs (13 to 16 atoms): 125 to 433 s each on 16 vCPUs (AMD EPYC).", "relaxation of the lowest candidates by B3LYP-D4 in C-PCM water, in PySCF, 5 runs (3 to 16 atoms): 17 to 294 s each on 4 vCPUs (AMD EPYC).", "vibrations by B3LYP-D4 in C-PCM water, in PySCF (13 atoms): 110 s on 16 vCPUs (Intel Xeon).", "vibrations by B3LYP-D4 in C-PCM water, in PySCF, 4 runs (3 to 16 atoms): 7 to 267 s each on 4 vCPUs (AMD EPYC, Intel Xeon).", "search by a learned potential (OrbMol-v2) plus a model of solvation, 3 runs (3 to 10 atoms): 10 to 237 s each on 4 vCPUs (AMD EPYC, Intel Xeon).", "def2-TZVPD single points in PySCF, in four functionals in SMD water, and in ωB97M-V also in C-PCM and a vacuum, 8 runs (29 atoms): 494 to 674 s each on 8 vCPUs (AMD EPYC, Intel Xeon).", "def2-TZVPD single points in PySCF, in four functionals in SMD water, and in ωB97M-V also in C-PCM and a vacuum, 5 runs (3 to 16 atoms): 18 to 161 s each on 4 vCPUs (AMD EPYC, Intel Xeon)."]}